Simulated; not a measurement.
{"formula": "Sn2AsP", "space_group": "R3m", "property": "relaxed structure and formation energy", "method": {"name": "r²SCAN+rVV10", "program": "dft", "known_error": "On layered crystals in our tests, it missed measured formation enthalpies by 0.08 eV per atom and volumes by 1.9% on average. Its competing phases and elements may have used any of our builds. Put on one zero, their energies agreed within 0.13 meV per atom in nine of ten, but about one magnetic run in fifty ended in another state."}, "notes": ["A learned potential took the relaxation's first steps, and DFT finished it. No distortion of lower symmetry was looked for, except any that an order of spins or orbitals brings, so the crystal may be unstable against one.", "The values with spin–orbit coupling rest on a further run, with no atom moved. All the others leave it out.", "The hull is built from a list of measured and predicted phases of these elements, in the same method. Most of those were relaxed by a learned potential and then loosely by DFT, which in a few left the potential's cell as it was.", "A label such as Sn1 counts that element's sites, in the structure's order.", "Our list of phases has no other structure of this formula, so none was compared."], "caution": "Some of these results are doubtful; see the notes after them.", "structure": {"cell": {"a": 4, "c": 27.338}, "sites": [["Sn", "3a", 0, 0, 0], ["Sn", "3a", 0, 0, 0.4716], ["As", "3a", 0, 0, 0.6219], ["P", "3a", 0, 0, 0.0917]], "relaxed_in": "r²SCAN+rVV10", "before_relaxation": {"source": "a calculated one from the Alexandria database", "space_group": "R3m", "cell": {"a": 4.066, "c": 27.85}, "sites": [["Sn", "3a", 0, 0, 0], ["Sn", "3a", 0, 0, 0.47], ["As", "3a", 0, 0, 0.6221], ["P", "3a", 0, 0, 0.091]]}}, "values": {"formation_energy_eV_per_atom": 0.016, "energy_above_hull_meV_per_atom": 96, "cohesive_energy_eV_per_atom": 3.37, "band_gap_eV": 0.66, "gap_is_direct": false, "least_direct_gap_eV": 1.31, "density_g_per_cm3": 4.51, "volume_Å3_per_atom": 31.57, "magnetic_order": "none", "formation_energy_with_spin_orbit_eV_per_atom": 0.021, "band_gap_with_spin_orbit_eV": 0.63, "least_direct_gap_with_spin_orbit_eV": 1.27, "dimensions_of_bonding": 2, "is_polar": true, "nearest_neighbours_Å": {"Sn–P": 2.51, "Sn–As": 2.61}, "neighbours": {"Sn1": "1 P at 2.51 Å and 3 As at 2.61 Å [SnPAs₃ tetrahedron, angles 100 to 118°]", "Sn2": "3 P at 2.64 Å [SnP₃ trigonal pyramid]", "As": "3 Sn at 2.61 Å", "P": "4 Sn (1 at 2.51 and 3 at 2.64 Å)"}, "lowest_mixture_of_other_formulas": [{"formula": "SnP", "space_group": "P-3", "share_of_atoms": 0.5, "formation_energy_eV_per_atom": -0.064, "structure_is_from": "our own calculations"}, {"formula": "SnAs", "space_group": "I4mm", "share_of_atoms": 0.5, "formation_energy_eV_per_atom": -0.094, "structure_is_by_analogy": true}], "energy_above_that_mixture_meV_per_atom": 96}, "notes_on_the_results": {"notes": ["With a gap as narrow as this crystal's, r²SCAN+rVV10 can put the wrong valley lowest, as it does in Ge.", "In a separate calculation of its elastic constants at 0 K, a strain lowered the structure's energy, so it came out mechanically unstable. These values are for it undistorted.", "Through its 3 As and 1 P, Sn1 shares corners with 9 Sn (Sn–As/P–Sn 100 to 119°). Through its 3 P, Sn2 shares corners with 9 Sn (Sn–P–Sn 99 to 119°).", "The strongest bonds, judged by their lengths, form layers, and the shortest contact between those is Sn–As at 4.11 Å.", "The formation energy is relative to grey Sn, grey As and black P (measured enthalpies usually start from red P or else from white P, which lies higher).", "No moments survive from a start with parallel spins.", "The band gap is indirect, from a point near k = (0.05, 0.05, 1.5) to the zone-boundary point k = (0, 0.5, 1). The least direct gap lies at the zone-boundary point k = (0, 0, 1.5). Here k is in the reciprocal axes of the conventional cell.", "At its size, the gap in r²SCAN+rVV10 is typically 20 to 40% too narrow, by our tests, and can be under half the real one."]}, "run_times": {"relaxation_and_ground_state": ["The learned potential PET-MAD, first guess at the structure, which DFT may not use (4 atoms): 12 s on 4 vCPUs (AMD EPYC).", "r²SCAN+rVV10 single point, 2 runs (4 atoms, 100 k-points): 8 s and 13 s (spin-polarised) on 4 vCPUs (Intel Xeon).", "r²SCAN+rVV10 relaxation, 3 runs (4 atoms): from 12 s (100 k-points, 7 steps) to 20 s (196 k-points, 6 steps) on 4 vCPUs (Intel Xeon), summing to 50 s.", "r²SCAN+rVV10 single point with band energies, 2 runs (4 atoms, 242 k-points): 12 s (bands at 104 k-points) and 14 s (bands at 20 k-points) on 4 vCPUs (Intel Xeon).", "r²SCAN+rVV10+SOC single point with band energies (4 atoms, 100 k-points, bands at 10 k-points): 16 s on 4 vCPUs (Intel Xeon).", "Together these used 8.3 vCPU-minutes."]}}